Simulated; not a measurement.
{"formula": "K3Er(SO4)3", "space_group": "Pc", "property": "Bader charges", "method": {"name": "r²SCAN, with Bader's analysis of the density", "program": "our DFT code", "known_error": "In our tests on ten compounds of lanthanides with 4f in the core, our DFT code's charge on the lanthanide was 0.03 to 0.08 e higher than VASP's, and no other element's differed by more."}, "notes": ["A Bader charge is not an oxidation state: in a salt it's usually smaller, and in an alloy it also counts how the atoms share the space.", "Our own script averages the atoms' charges, and gives any maximum of the density on a bond between two like atoms of a non-metal or metalloid to those atoms.", "The remaining notes are on the crystal's structure and ground state.", "Er is calculated as trivalent, with its 4f electrons held in the core, so their moment and levels are left out. Its PAW file is pslibrary's, regenerated with an added f projector that was set by agreement with VASP.", "The gap in r²SCAN is usually too narrow, but the 4f levels that are left out, above all Pr's and Tb's, can really lie inside a wide gap, and make the real one narrower still."], "structure": {"cell": {"a": 9.19, "b": 14.648, "c": 8.982, "beta": 110.94}, "sites": [["K", "2a", 0, 0.013, 0], ["K", "2a", 0.1123, 0.4445, 0.2179], ["K", "2a", 0.1656, 0.2634, 0.9271], ["K", "2a", 0.5171, 0.487, 0.0128], ["K", "2a", 0.6176, 0.0758, 0.1751], ["K", "2a", 0.6412, 0.2634, 0.8881], ["Er", "2a", 0.3386, 0.1449, 0.4318], ["Er", "2a", 0.8469, 0.3256, 0.4729], ["S", "2a", 0.0043, 0.1936, 0.2551], ["S", "2a", 0.2624, 0.3461, 0.6301], ["S", "2a", 0.3539, 0.0456, 0.8057], ["S", "2a", 0.5062, 0.3101, 0.2686], ["S", "2a", 0.7618, 0.1552, 0.6136], ["S", "2a", 0.8363, 0.4479, 0.8189], ["O", "2a", 0.0718, 0.1436, 0.4087], ["O", "2a", 0.1015, 0.3201, 0.6206], ["O", "2a", 0.138, 0.202, 0.1978], ["O", "2a", 0.2124, -0.0028, 0.8087], ["O", "2a", 0.2566, 0.4301, 0.5405], ["O", "2a", 0.3271, 0.2705, 0.5614], ["O", "2a", 0.3398, 0.0571, 0.6375], ["O", "2a", 0.3573, 0.3565, 0.7998], ["O", "2a", 0.3788, 0.3714, 0.1816], ["O", "2a", 0.3805, 0.1323, 0.8907], ["O", "2a", 0.4455, 0.2159, 0.2705], ["O", "2a", 0.4844, 0.0198, 0.3837], ["O", "2a", 0.5866, 0.3423, 0.4359], ["O", "2a", 0.5986, 0.156, 0.6086], ["O", "2a", 0.6297, 0.3071, 0.1978], ["O", "2a", 0.6739, 0.4371, 0.8074], ["O", "2a", 0.7687, 0.1674, 0.4511], ["O", "2a", 0.8375, 0.07, 0.6866], ["O", "2a", 0.8442, 0.237, 0.7037], ["O", "2a", 0.8485, 0.4348, 0.6586], ["O", "2a", 0.8748, 0.1448, 0.1376], ["O", "2a", 0.8874, 0.4559, 0.3653], ["O", "2a", 0.9404, 0.3847, 0.9345], ["O", "2a", 0.9541, 0.2854, 0.2848]], "relaxed_in": "r²SCAN", "starting_structure": "a calculated one from the Materials Project"}, "values": {"mean_charges_e": {"K": 0.9, "Er": 2.33, "S": 4.08, "O": -1.44}, "mean_basin_volumes_Å3": {"K": 20.0, "Er": 12.3, "S": 3.5, "O": 16.2}}, "ground_state": {"method": "r²SCAN", "program": "our DFT code", "energy_above_hull_meV_per_atom": 0, "magnetic_order_without_4f_moments": "none"}, "run_times": {"this_property": ["Our DFT code, r²SCAN single point with Bader charges (76 atoms, 48 k-points): 98 s on 16 vCPUs (AMD EPYC)."]}}